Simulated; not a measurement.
{"series": "Ta adatoms at steps of Re", "what_changes": "the step", "about": "These values are gathered from the members' own records, and the series may have further members that aren't given here. A pair of members is compared in the methods that have both. The methods disagree on it if two put it in opposite orders, each by more than any stated margin, and it's otherwise too close to tell if one is within that margin. Signs are counted likewise. A percentage is null where the mean size is within the margin. Agreement between methods doesn't show that they're right.", "quantities": [{"quantity": "barrier for hopping along the step's foot, in eV", "methods_and_checks": ["Plane-wave PAW in the DFT code. Sites and paths were searched on a learned potential that was corrected to each member's first method, and were converged in every semilocal one, while any hybrid's values are single points. The steps lie only four to six rows apart, and wider terraces weren't tried. That, the slab's thinness and its k-mesh can each move a small value by a large part of itself. A barrier for hopping is the highest saddle on the lowest route that was found from the adatom's lowest site to a copy of it, less that site's energy. Against 5 measured barriers along steps, r²SCAN+rVV10's median error is 35% (0.27 eV), and against 10 measured Ehrlich–Schwoebel barriers it is 0.15 eV (120% of their mean size), with 0.68 eV the worst. PBEsol's are 39% and 136%, and RPBE's 30% and 98%. Always guessing the median measured value would err by 18% and 0.05 eV (44%), so both miss our marks. It was noticed afterwards that one measured descent probably counts from a trap at the step's brink. Counted so, r²SCAN+rVV10's median error falls to 0.10 eV (85%), which still misses. Real steps have kinks, at which descent can be easier."], "members": [{"member": "a B step (with a triangular microfacet) of Re(0001)", "r²SCAN+rVV10": 0.372, "PBEsol": 0.338, "RPBE": 0.338}, {"member": "an A step (with a square microfacet) of Re(0001)", "r²SCAN+rVV10": 0.587, "PBEsol": 0.629, "RPBE": 0.593}], "agreement": {"margin": 0.02, "all methods": {"on_each_member's_sign": {"agree": 2, "disagree": 0}, "on_each_pair's_order": {"agree": 1, "disagree": 0}}, "PBEsol against r²SCAN+rVV10": {"on_each_member's_sign": {"agree": 2, "disagree": 0}, "on_each_pair's_order": {"agree": 1, "disagree": 0}, "mean_difference": 0.004, "mean_absolute_difference_as_percent_of_the_mean_size": 7.9, "mean_absolute_difference_in_changes_between_members_as_percent_of_their_mean_size": 35.3}, "RPBE against r²SCAN+rVV10": {"on_each_member's_sign": {"agree": 2, "disagree": 0}, "on_each_pair's_order": {"agree": 1, "disagree": 0}, "mean_difference": -0.014, "mean_absolute_difference_as_percent_of_the_mean_size": 4.2, "mean_absolute_difference_in_changes_between_members_as_percent_of_their_mean_size": 18.6}}}, {"quantity": "Ehrlich–Schwoebel barrier, by a hop, in eV", "methods_and_checks": ["Plane-wave PAW in the DFT code. Sites and paths were searched on a learned potential that was corrected to each member's first method, and were converged in every semilocal one, while any hybrid's values are single points. The steps lie only four to six rows apart, and wider terraces weren't tried. That, the slab's thinness and its k-mesh can each move a small value by a large part of itself. An Ehrlich–Schwoebel barrier is the descent's saddle less that of the terrace's hop. Against 5 measured barriers along steps, r²SCAN+rVV10's median error is 35% (0.27 eV), and against 10 measured Ehrlich–Schwoebel barriers it is 0.15 eV (120% of their mean size), with 0.68 eV the worst. PBEsol's are 39% and 136%, and RPBE's 30% and 98%. Always guessing the median measured value would err by 18% and 0.05 eV (44%), so both miss our marks. It was noticed afterwards that one measured descent probably counts from a trap at the step's brink. Counted so, r²SCAN+rVV10's median error falls to 0.10 eV (85%), which still misses. Real steps have kinks, at which descent can be easier."], "members": [{"member": "a B step (with a triangular microfacet) of Re(0001)", "r²SCAN+rVV10": 1.416, "PBEsol": 1.395, "RPBE": 1.258}, {"member": "an A step (with a square microfacet) of Re(0001)", "r²SCAN+rVV10": 1.024, "PBEsol": 1.002, "RPBE": 0.905}], "agreement": {"margin": 0.02, "all methods": {"on_each_member's_sign": {"agree": 2, "disagree": 0}, "on_each_pair's_order": {"agree": 1, "disagree": 0}}, "PBEsol against r²SCAN+rVV10": {"on_each_member's_sign": {"agree": 2, "disagree": 0}, "on_each_pair's_order": {"agree": 1, "disagree": 0}, "mean_difference": -0.0215, "mean_absolute_difference_as_percent_of_the_mean_size": 1.8, "mean_absolute_difference_in_changes_between_members_as_percent_of_their_mean_size": 0.3}, "RPBE against r²SCAN+rVV10": {"on_each_member's_sign": {"agree": 2, "disagree": 0}, "on_each_pair's_order": {"agree": 1, "disagree": 0}, "mean_difference": -0.138, "mean_absolute_difference_as_percent_of_the_mean_size": 11.4, "mean_absolute_difference_in_changes_between_members_as_percent_of_their_mean_size": 9.9}}}, {"quantity": "Ehrlich–Schwoebel barrier, by exchange, in eV", "methods_and_checks": ["Plane-wave PAW in the DFT code. Sites and paths were searched on a learned potential that was corrected to each member's first method, and were converged in every semilocal one, while any hybrid's values are single points. The steps lie only four to six rows apart, and wider terraces weren't tried. That, the slab's thinness and its k-mesh can each move a small value by a large part of itself. An Ehrlich–Schwoebel barrier is the descent's saddle less that of the terrace's hop. Against 5 measured barriers along steps, r²SCAN+rVV10's median error is 35% (0.27 eV), and against 10 measured Ehrlich–Schwoebel barriers it is 0.15 eV (120% of their mean size), with 0.68 eV the worst. PBEsol's are 39% and 136%, and RPBE's 30% and 98%. Always guessing the median measured value would err by 18% and 0.05 eV (44%), so both miss our marks. It was noticed afterwards that one measured descent probably counts from a trap at the step's brink. Counted so, r²SCAN+rVV10's median error falls to 0.10 eV (85%), which still misses. Real steps have kinks, at which descent can be easier."], "members": [{"member": "a B step (with a triangular microfacet) of Re(0001)", "r²SCAN+rVV10": 0.699, "PBEsol": 0.706, "RPBE": 0.68}, {"member": "an A step (with a square microfacet) of Re(0001)", "r²SCAN+rVV10": 0.502, "PBEsol": 0.491, "RPBE": 0.506}], "agreement": {"margin": 0.02, "all methods": {"on_each_member's_sign": {"agree": 2, "disagree": 0}, "on_each_pair's_order": {"agree": 1, "disagree": 0}}, "PBEsol against r²SCAN+rVV10": {"on_each_member's_sign": {"agree": 2, "disagree": 0}, "on_each_pair's_order": {"agree": 1, "disagree": 0}, "mean_difference": -0.002, "mean_absolute_difference_as_percent_of_the_mean_size": 1.5, "mean_absolute_difference_in_changes_between_members_as_percent_of_their_mean_size": 9.1}, "RPBE against r²SCAN+rVV10": {"on_each_member's_sign": {"agree": 2, "disagree": 0}, "on_each_pair's_order": {"agree": 1, "disagree": 0}, "mean_difference": -0.0075, "mean_absolute_difference_as_percent_of_the_mean_size": 1.9, "mean_absolute_difference_in_changes_between_members_as_percent_of_their_mean_size": 11.7}}}, {"quantity": "energy at the step's foot, from the terrace, in eV", "methods_and_checks": ["Plane-wave PAW in the DFT code. Sites and paths were searched on a learned potential that was corrected to each member's first method, and were converged in every semilocal one, while any hybrid's values are single points. The steps lie only four to six rows apart, and wider terraces weren't tried. That, the slab's thinness and its k-mesh can each move a small value by a large part of itself. It is negative where the step's foot binds the adatom more strongly than the terrace does. It wasn't checked against measurements."], "members": [{"member": "a B step (with a triangular microfacet) of Re(0001)", "r²SCAN+rVV10": -1.085, "PBEsol": -1.059, "RPBE": -0.882}, {"member": "an A step (with a square microfacet) of Re(0001)", "r²SCAN+rVV10": -1.298}]}, {"quantity": "adsorption energy at the step's foot, in eV", "methods_and_checks": ["Plane-wave PAW in the DFT code. Sites and paths were searched on a learned potential that was corrected to each member's first method, and were converged in every semilocal one, while any hybrid's values are single points. The steps lie only four to six rows apart, and wider terraces weren't tried. That, the slab's thinness and its k-mesh can each move a small value by a large part of itself. An adsorption energy is from the clean slab and the free atom, and is negative where the atom binds. Against 26 measured adsorption energies of metal atoms, nearly all on metals, r²SCAN+rVV10's median error is 26% (0.53 eV; always guessing the measured median gives 15%), and it binds too strongly in 21. That misses our mark of 10%."], "members": [{"member": "a B step (with a triangular microfacet) of Re(0001)", "r²SCAN+rVV10": -8.326, "PBEsol": -8.918, "RPBE": -7.407}, {"member": "an A step (with a square microfacet) of Re(0001)", "r²SCAN+rVV10": -8.714, "PBEsol": -9.31, "RPBE": -7.806}], "agreement": {"margin": 0.02, "all methods": {"on_each_member's_sign": {"agree": 2, "disagree": 0}, "on_each_pair's_order": {"agree": 1, "disagree": 0}}, "PBEsol against r²SCAN+rVV10": {"on_each_member's_sign": {"agree": 2, "disagree": 0}, "on_each_pair's_order": {"agree": 1, "disagree": 0}, "mean_difference": -0.594, "mean_absolute_difference_as_percent_of_the_mean_size": 7.0, "mean_absolute_difference_in_changes_between_members_as_percent_of_their_mean_size": 1.0}, "RPBE against r²SCAN+rVV10": {"on_each_member's_sign": {"agree": 2, "disagree": 0}, "on_each_pair's_order": {"agree": 1, "disagree": 0}, "mean_difference": 0.914, "mean_absolute_difference_as_percent_of_the_mean_size": 10.7, "mean_absolute_difference_in_changes_between_members_as_percent_of_their_mean_size": 2.8}}}]}